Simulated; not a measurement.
{"formula": "CaHfF6", "space_group": "Fm-3m", "property": "orbital make-up of the electronic states", "method": {"name": "r²SCAN, with Löwdin's projections of the states", "program": "our DFT code", "known_error": "In our tests on 61 crystals, our DFT code and VASP agreed within 0.05 eV on a centre and 1 point on a share nine times in ten, but another choice of orbitals often changes a share by 10 to 60% of itself, and typically moves a centre by 0.1 eV, or by 0.3 for an early metal's d and 0.7 for a metal's p."}, "notes": ["Our DFT code projects the states on free atoms' orbitals, made orthogonal by Löwdin's method, and our own script averages over energy, so counts and shares are approximate.", "A shell's centre is the mean energy of the middle 80% of its filled states, over all its element's atoms, and its marks are the means around their 10% and 90% points. Its count includes its share of the bonds, so a formally empty shell has one too.", "What a shell has below the lowest energy that is counted, as in the 2s bands of N, O and F, is left out, so its count can be short.", "Energies are from the valence-band top, and states are counted down to −12 eV. A shell may have gaps between its marks, so its centre is a mean and needn't be a level. Weight in a distant band can pull a mark far out, and the centre too.", "The shares of the highest filled and the lowest empty state are means over any states that are degenerate with them. Those within 0.3 eV can differ, since a flatter band nearby can outweigh that state.", "The empty d shell of Ca is projected on for the shares, and not for the counts.", "The d shell of Ca is wide enough to take in part of the neighbours' states, so its weight in the filled states can be too high.", "These states are calculated without spin–orbit coupling, which would split Hf 5d.", "The remaining notes are on the crystal's structure and ground state.", "The gap of a halide in r²SCAN is typically 25 to 35% too narrow, by our tests."], "caution": "Some of these results are doubtful; see the notes after them.", "values": {"filled_shells": {"Hf 5d": {"electrons_per_atom": 1.4, "centre_eV": -1.97, "lower_mark_eV": -2.7, "upper_mark_eV": -1.5}, "F 2p": {"electrons_per_atom": 5.6, "centre_eV": -1.04, "lower_mark_eV": -2.5, "upper_mark_eV": -0.2}}, "shares_within_0.3_eV_of_the_valence_band_top_percent": {"F 2p": 99}, "shares_within_0.3_eV_of_the_conduction_band_bottom_percent": {"Hf 5d": 35, "Ca 3d": 7, "F 2p": 5, "the rest": 54}, "shares_of_the_highest_filled_state_percent": {"F 2p": 100}, "shares_of_the_lowest_empty_state_percent": {"the rest": 100}}, "structure": {"cell": {"a": 8.506}, "sites": [["Ca", "4a", 0, 0, 0], ["Hf", "4b", 0.5, 0.5, 0.5], ["F", "24e", 0.2646, 0, 0]], "relaxed_in": "r²SCAN", "starting_structure": "a calculated one, made by putting other elements into a structure from the Materials Project or the Crystallography Open Database and relaxing it with the learned potential PET-OMat"}, "ground_state": {"method": "r²SCAN", "program": "our DFT code", "energy_above_hull_meV_per_atom": 26, "magnetic_order": "none"}, "notes_on_the_results": {"notes": ["The rest of the states lies in shells that aren't named, such as most elements' outer s, or in no orbital, as between the atoms. At the conduction-band bottom it is so large that the named shells are a poor description. Most metals' empty p shells aren't projected on, so their neighbours' counts and shares take in part of that weight.", "The remaining notes are on the crystal's structure and ground state.", "Another structure of this formula, one from our own calculations in space group P4_2/m, lies 20 meV per atom below the crystal."]}, "run_times": {"this_property": ["Our DFT code, r²SCAN single point with density of states, 2 runs (8 atoms, 5×5×5 k-mesh, 11×11×11 k-mesh for the density of states): 8 to 11 s each on 4 vCPUs (AMD EPYC).", "Of these, the runs added for the analysis of the shells (methods run: r²SCAN) used 32 vCPU-seconds.", "Of these, the runs added for the analysis of the band edges (methods run: r²SCAN) used 44 vCPU-seconds.", "A calculation may also rest on runs that weren't added for it."]}}